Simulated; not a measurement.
{"formula": "Na3In3GeI8", "space_group": "R-3m", "property": "electric field gradients and quadrupole couplings", "method": {"name": "r²SCAN+rVV10", "program": "dft", "known_error": "In our tests on 74 crystals, 83 quadrupole couplings of various elements lay typically 10% from the measured ones, and within 25% four times in five, though small ones can be far off."}, "notes": ["The gradients are for atoms at rest. Vzz is the tensor's principal value of largest size. A coupling is the size of eQVzz/h, for the isotope's tabulated quadrupole moment Q (Stone, IAEA, INDC(NDS)-0833, 2021). A site's number counts its element's sites in the structure's order.", "Spin–orbit coupling is left out, which can move the gradients at and beside In and I. In our tests it moved some heavy elements' by next to nothing, and Bi's in Bi₂Se₃ by over half.", "The remaining notes are on the crystal's structure and ground state.", "The gap of a halide in r²SCAN+rVV10 is typically 25 to 35% too narrow, by our tests."], "values": {"sites": {"Na": {"Vzz_1e21_V_per_m2": 0.133, "asymmetry": 0.63, "isotope": "23Na", "quadrupole_coupling_size_MHz": 0.335, "highest_NQR_line_MHz": 0.178}, "In": {"Vzz_1e21_V_per_m2": -1.91, "asymmetry": 0.66, "isotope": "115In", "quadrupole_coupling_size_MHz": 35.7, "highest_NQR_line_MHz": 5.74}, "Ge": {"Vzz_1e21_V_per_m2": -0.035, "asymmetry": 0.0, "isotope": "73Ge", "quadrupole_coupling_size_MHz": 0.166, "highest_NQR_line_MHz": 0.028}, "I1": {"Vzz_1e21_V_per_m2": 4.3, "asymmetry": 0.0, "Vzz_axis": "along c", "isotope": "127I", "quadrupole_coupling_size_MHz": 71.6, "highest_NQR_line_MHz": 21.5}, "I2": {"Vzz_1e21_V_per_m2": 14.1, "asymmetry": 0.32, "Vzz_axis": "towards a neighbouring Ge", "isotope": "127I", "quadrupole_coupling_size_MHz": 234, "highest_NQR_line_MHz": 69.0}}}, "structure": {"cell": {"a": 9.107, "c": 24.053}, "sites": [["Na", "9d", 0.5, 0, 0.5], ["In", "9e", 0.5, 0, 0], ["Ge", "3b", 0, 0, 0.5], ["I", "6c", 0, 0, 0.2411], ["I", "18h", 0.1597, 0.8403, 0.5713]], "relaxed_in": "r²SCAN+rVV10", "starting_structure": "a calculated one from the Alexandria database"}, "ground_state": {"method": "r²SCAN+rVV10", "program": "dft", "energy_above_hull_meV_per_atom": 88, "magnetic_order": "none"}, "notes_on_the_results": {"notes": ["By Löwdin's projections, I1's p orbital along the axis of Vzz holds 1.79 electrons, and the two across it 1.83 each on average; I2's p orbital along the axis of Vzz holds 1.71 electrons, and the two across it 1.82 each on average. These counts move charge from anions to cations, so they compare only between sites with like neighbours, and to about 0.03 electron. In our tests an imbalance of under 0.2 electron followed the gradient poorly."]}, "run_times": {"this_property": ["r²SCAN+rVV10 single point with electric field gradients (15 atoms, 4×4×4 k-mesh): 85 s on 4 vCPUs (Intel Xeon).", "r²SCAN+rVV10 single point (15 atoms, 4×4×4 k-mesh): 65 s on 4 vCPUs (Intel Xeon).", "Together these used 10 vCPU-minutes."]}}